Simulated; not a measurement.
{"formula": "CaY2IrO6", "space_group": "P2_1/c", "property": "refractive index and optical absorption", "method": {"name": "r²SCAN by independent particles, moved to HSE06's gap, without excitons, local fields, phonons or spin–orbit coupling", "program": "dft", "known_error": "In our test on PbTe, whose gap spin–orbit coupling nearly closes, this method falsely made it a solar cell of 28% efficiency."}, "notes": ["Spin–orbit coupling, which is left out, may change the gap and this spectrum.", "The onsets share the error of HSE06's gap. In our one test on a magnet of a 4d or 5d metal HSE06's gap was about 2 eV wider than the measured one, and in 44 magnetic insulators of 3d metals it missed by 0.7 eV on average.", "The remaining notes are on the crystal's structure and ground state.", "The ground state's band edges weren't searched for again with spin–orbit coupling, so its gap with that may be too wide. The ground state's two gaps alone don't show whether spin–orbit coupling has inverted the bands.", "With spin–orbit coupling a gap in r²SCAN is usually too narrow, unless the bands are inverted, so it needn't be nearer the real one than the gap without.", "The magnetic orders were compared without spin–orbit coupling, which is strong on Ir, and can change which is lowest.", "r²SCAN can choose the wrong magnetic order, or give one to a crystal that really has none."], "caution": "Some of these results are doubtful; see the notes after them.", "structure": {"cell": {"a": 5.459, "b": 5.807, "c": 9.692, "beta": 124.71}, "sites": [["Y", "4e", 0.2271, 0.0668, 0.7453], ["Ca", "2a", 0, 0, 0], ["Ir", "2d", 0.5, 0, 0.5], ["O", "4e", 0.1382, 0.1735, 0.4419], ["O", "4e", 0.259, 0.7077, 0.4232], ["O", "4e", 0.4094, 0.0745, 0.2667]], "relaxed_in": "r²SCAN", "starting_structure": "a guess, made by putting other elements into a known structure and scaling its cell"}, "values": {"refractive_index_at_long_wavelengths": 2.19, "electronic_permittivity": 4.81, "refractive_index_at_589_nm": 2.06, "refractive_index_at_589_nm_by_polarisation": {"at 30° from c": 1.93, "at 32° from b": 2.06, "nearly perpendicular to the bc plane": 2.18}, "birefringence_at_long_wavelengths": 0.214, "birefringence_at_589_nm": 0.248, "abbe_number": null, "onset_of_direct_absorption_at_1_per_μm_eV": 1.69, "onset_above_band_gap_eV": 0.1, "onset_of_direct_absorption_at_10_per_μm_eV": 1.76, "direct_absorption_at_589_nm_per_μm": 6.4, "efficiency_of_an_ideal_solar_cell_0.5_μm_thick_by_direct_absorption_percent": 20.4}, "ground_state": {"method": "r²SCAN", "program": "dft", "energy_above_hull_meV_per_atom": 95, "magnetic_order": "antiferromagnetic", "kind_of_order_is_decided_in_this_method": false}, "notes_on_the_results": {"notes": ["Spin–orbit coupling takes much of r²SCAN's gap, so this spectrum, which lacks it, may be far from the real one.", "Every transition is moved up by 1.31 eV, which makes the least direct gap 1.69 eV, as in HSE06. The band gap in HSE06 is 1.59 eV, and without phonons nothing is absorbed between the two.", "The transition across r²SCAN's least direct gap is forbidden or nearly so: its Kane energy 2|p|²/m is under 0.01 eV. No transition at that point up to 3.0 eV higher has a mean Kane energy of 1 eV. But absorption is strong just above that gap, so the transition across the least direct gap doesn't describe the edge.", "Up to 9 eV, the mean ε₂, smoothed, has peaks of 2.2 at 1.9 eV, 0.78 at 2.7 eV and 2.3 at 4.4 eV.", "Light of 589 nm lies above the direct gap, so the index there is the real part of a complex one, which we haven't tested and which can change fast with the wavelength. The mean index doesn't rise from 656 nm to 486, where it is 2.15 and 2.11, so it has no Abbe number.", "Sunlight (AM1.5G) offers 25.8 mA/cm² above the band gap of 1.59 eV, of which a film 500 nm thick on a mirror, with no reflection at its front, absorbs 17.3 by direct transitions. With only the radiative loss of a perfect absorber with that gap, a film's efficiency would be 20.4%. That is as uncertain as the absorption near the edge.", "The shift exceeds the gap that it corrects, so the strength of the absorption near the edge is uncertain. Where that absorption is strong, the index is uncertain too, even at long wavelengths. In a magnet one shift for all transitions is crude, and those within an ion's own shell, which colour many such crystals, are missing. If p, d or f levels of Ir form a band edge, spin–orbit coupling mixes them, which can brighten a weak or forbidden transition, though not one that parity forbids.", "HSE06 can hold up moments and open a false gap in a compound of a 4d or 5d metal that is really a metal, as many ruthenates and molybdates are.", "The remaining notes are on the crystal's structure and ground state.", "The crystal's relaxation moved far from the starting structure.", "The magnetic order is undecided, since the lowest states are too close to rank with confidence.", "The gap depends on the order: in r²SCAN and on the same k-points, another state, with a net moment of 1.0 μB per formula unit, has a gap that is 0.19 eV narrower.", "Without a U, the gap in r²SCAN of a compound with moments on an open d shell can be several times too narrow.", "Spin–orbit coupling takes the ground state's largest spin moment from 0.48 to 0.17 μB."]}, "run_times": {"this_property": ["HSE06 single point (40 atoms, 16 k-points, spin-polarised): 80 s on 32 vCPUs (AMD EPYC).", "r²SCAN single point with independent-particle optics, 2 runs (40 atoms, 200 k-points, spin-polarised): 8.7 min (1 k-point for the optics, 126 empty bands) and 79 min (192 empty bands) on 16 vCPUs (AMD EPYC).", "Together these used 24 vCPU-hours."]}}